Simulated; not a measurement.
{"material": "amorphous La₂O₃", "defect": "O vacancy", "method": "These results are calculated by density functional theory, in the hybrid HSE06 unless a key names another functional. The film is modelled by 6 periodic cells, with no surface, which were chosen from 9 for a low energy and a wide gap. First the learned potential PET-MAD-S 1.6 quenched them from the melt at about 400 K/ps, with springs to keep hot anions from pairing. r²SCAN then aged each by keeping whichever of over 100 local disturbances lowered it, and r²SCAN+rVV10 relaxed it to zero stress. Plain r²SCAN then relaxed its atoms once more. Each site is a random O atom of a cell. The film only relaxes about the defect, and isn't melted or annealed with it. The search can move the defect by a bond or more, and to another place at each charge. Our plane-wave PAW DFT code relaxed each charge at fixed volume and spin, first in r²SCAN (500 eV) from distorted starts and from the neighbouring charges' structures, and then in HSE06 (450 eV) from the best of those, at Γ. Spin–orbit coupling and zero-point motion are left out. Charged cells have Kumagai and Oba's correction, and vertical levels that of Gake et al., both in our own code, with the film's dielectric constants from perturbation theory in r²SCAN, at Γ in one to three of its cells. A carrier that is trapped away from the defect gets a point charge of its own, even in a neutral cell. Where such a neutral has one pair and no spin, the defect's point charge is shifted by the dipole of the ions' moves. With a distant carrier the correction is rough, and can be off by more than the error stated below.", "known_error": "In our tests, mostly on vacancies, H and main-group guests in oxides and nitrides, a site's thermodynamic level in HSE06 moved by 0.05 eV in VASP at the same structures (root mean square), by 0.2 in a cell four times as large, and by 0.2 with 60% more starts, which moved a mean of six sites by 0.1. Most hardly moved, and a few by 1 eV or more. Those starts moved HSE06's vertical levels by 0.4 eV, and formation energies in both HSE06 and r²SCAN by 0.2, apart from two sites in Si₃N₄. Where we compared them, HSE06's gaps of such cells lay from about 1.5 eV under measured ones (SiO₂ and AlN) to about 1 over (Nb₂O₅), so whether a level near an edge is in a real film's gap isn't settled.", "check_against_measurements": "In HSE06, eleven vertical levels in amorphous oxides were 0.9 eV from measured absorption, photoemission and detrapping energies (root mean square), which misses our bar of 0.6, though an absorption also has the attraction that these leave out. The error in a change was 1.2 eV, against 2.1 for predicting none. HSE06's thermodynamic levels in two silicate glasses failed against redox potentials in melts: under 80% of pairs were in order, and changes were worse than predicting none. A melt compensates each charge and these cells don't, and the errors follow the defect's charge, by about 1 eV for each unit.", "definitions": "A level is the Fermi level at which two relaxed charges are equal in energy, whatever barrier lies between them. A vertical level keeps the atoms of its first charge, and has no attraction between electron and hole. Each method's edges are its own highest filled and lowest empty levels of the same cell with nothing added. They can be tail states, and they and the film's own traps can lie on the miscoordinated atoms that a fast quench leaves. U is the level at which a charge gains an electron less that at which it loses one. It is given only at sites where every carrier is on or beside the defect, so its mean needn't be the difference of the mean levels. A carrier counts as spread if under about half of it lies in a sphere of 15 atoms' volume. So small a cell can't hold a shallow, hydrogen-like state. A state with no unpaired electron is spin-restricted. Some vertical levels' final states were also tried with two unpaired electrons, of parallel or opposed spins, and the lowest that is on or beside the defect counts. Each method has its own state of each charge, which is the lowest that it found before any correction, except that one with a spread carrier has to be 0.7 eV lower to count, and one with a carrier trapped elsewhere 0.5 eV. Charges that weren't tried can be lower, as the film itself can trap further carriers. A bond is any contact within 0.45 Å of the covalent radii's sum that no third atom bridges at over 80°. But two cations, or two anions, that have two N or O neighbours in common count as bonded only if they share a filled orbital near the gap. Formation energies have the Fermi level at the method's own valence edge, and exchange atoms with O₂ molecules. They leave out what the glass itself gained, where undoing the defect shows a gain. That as first relaxed is of the vacancy where it was made, with no search.", "charges_tried": ["+2", "+1", "0", "−1", "−2"], "sites": 11, "further_sites_left_out_as_their_cells_began_to_crystallise_in_the_search": ["site 4 of 12"], "levels": [{"charges": "+2/+1", "above_valence_edge_in_hse06_ev": {"mean": 3.59, "standard_deviation": 0.3, "sites": 11}, "below_conduction_edge_in_hse06_ev": {"mean": 1.16, "standard_deviation": 0.36, "sites": 11}, "above_valence_edge_by_site_in_hse06_ev": [3.72, 3.81, 3.97, 3.63, 3.58, 2.88, 3.41, 3.93, 3.49, 3.54, 3.57], "above_valence_edge_where_all_carriers_are_on_or_beside_the_defect_in_hse06_ev": {"mean": 3.59, "standard_deviation": 0.31, "sites": 10}, "above_valence_edge_in_r2scan_ev": {"mean": 2.8, "standard_deviation": 0.29, "sites": 11}, "notes_on_hse06": ["At 1 of the 11 sites a carrier lies mainly on the film's atoms beyond the defect's first neighbours at charge +1, in a trap that the film has anyway or that the defect made, or the defect has moved."]}, {"charges": "+1/0", "above_valence_edge_in_hse06_ev": null, "below_conduction_edge_in_hse06_ev": null, "above_valence_edge_by_site_in_hse06_ev": [4.2, 4.15, 4.22, 4.18, null, 3.91, 4.16, 4.13, 4.06, 3.96, 4.07], "above_valence_edge_where_all_carriers_are_on_or_beside_the_defect_in_hse06_ev": null, "above_valence_edge_in_r2scan_ev": null, "notes_on_hse06": ["At 1 of the 11 sites a carrier lies mainly on the film's atoms beyond the defect's first neighbours at charge +1 and 0, in a trap that the film has anyway or that the defect made, or the defect has moved.", "At 1 of the 11 sites there is no value, as our model of point charges can't reliably place the carriers of charge 0."]}, {"charges": "0/−1", "above_valence_edge_in_hse06_ev": null, "below_conduction_edge_in_hse06_ev": null, "above_valence_edge_by_site_in_hse06_ev": [4.32, null, 4.05, 4.16, null, null, 4.49, 4.04, 4.16, 3.73, 3.79], "above_valence_edge_where_all_carriers_are_on_or_beside_the_defect_in_hse06_ev": null, "above_valence_edge_in_r2scan_ev": null, "notes_on_hse06": ["At 4 of the 11 sites a carrier lies mainly on the film's atoms beyond the defect's first neighbours at charge −1, in a trap that the film has anyway or that the defect made, or the defect has moved.", "At 2 of the 11 sites there is no value, as our model of point charges can't reliably place the carriers of charge −1.", "At 1 of the 11 sites a carrier lies mainly on the film's atoms beyond the defect's first neighbours at charge 0 and −1, in a trap that the film has anyway or that the defect made, or the defect has moved.", "At 1 of the 11 sites there is no value, as our model of point charges can't reliably place the carriers of charge 0 and −1."]}, {"charges": "−1/−2", "above_valence_edge_in_hse06_ev": null, "below_conduction_edge_in_hse06_ev": null, "above_valence_edge_by_site_in_hse06_ev": [null, null, 4.39, 4.68, null, null, 4.32, 4.42, 4.64, 4.4, 4.78], "above_valence_edge_where_all_carriers_are_on_or_beside_the_defect_in_hse06_ev": null, "above_valence_edge_in_r2scan_ev": null, "notes_on_hse06": ["At 3 of the 11 sites there is no value, as our model of point charges can't reliably place the carriers of charge −1 and −2.", "At 2 of the 11 sites a carrier lies mainly on the film's atoms beyond the defect's first neighbours at charge −1 and −2, in a trap that the film has anyway or that the defect made, or the defect has moved.", "At 2 of the 11 sites a carrier lies mainly on the film's atoms beyond the defect's first neighbours at charge −1, in a trap that the film has anyway or that the defect made, or the defect has moved.", "At 1 of the 11 sites there is no value, as our model of point charges can't reliably place the carriers of charge −2.", "At 1 of the 11 sites a carrier lies mainly on the film's atoms beyond the defect's first neighbours at charge −2, in a trap that the film has anyway or that the defect made, or the defect has moved.", "At 1 of the 11 sites it lies above the conduction edge, so charge −2 is at best metastable."]}, {"charges": "+1/−1", "above_valence_edge_in_hse06_ev": null, "below_conduction_edge_in_hse06_ev": null, "above_valence_edge_by_site_in_hse06_ev": [4.26, null, 4.13, 4.17, null, null, 4.33, 4.09, 4.11, 3.84, 3.93], "above_valence_edge_where_all_carriers_are_on_or_beside_the_defect_in_hse06_ev": null, "above_valence_edge_in_r2scan_ev": null, "notes_on_hse06": ["At 4 of the 11 sites a carrier lies mainly on the film's atoms beyond the defect's first neighbours at charge −1, in a trap that the film has anyway or that the defect made, or the defect has moved.", "At 3 of the 11 sites there is no value, as our model of point charges can't reliably place the carriers of charge −1.", "At 1 of the 11 sites a carrier lies mainly on the film's atoms beyond the defect's first neighbours at charge +1 and −1, in a trap that the film has anyway or that the defect made, or the defect has moved."]}, {"charges": "0/−2", "above_valence_edge_in_hse06_ev": null, "below_conduction_edge_in_hse06_ev": null, "above_valence_edge_by_site_in_hse06_ev": [null, null, 4.22, 4.42, null, null, 4.41, 4.23, 4.4, 4.07, 4.28], "above_valence_edge_where_all_carriers_are_on_or_beside_the_defect_in_hse06_ev": null, "above_valence_edge_in_r2scan_ev": null, "notes_on_hse06": ["At 3 of the 11 sites there is no value, as our model of point charges can't reliably place the carriers of charge −2.", "At 2 of the 11 sites a carrier lies mainly on the film's atoms beyond the defect's first neighbours at charge −2, in a trap that the film has anyway or that the defect made, or the defect has moved.", "At 1 of the 11 sites a carrier lies mainly on the film's atoms beyond the defect's first neighbours at charge 0 and −2, in a trap that the film has anyway or that the defect made, or the defect has moved.", "At 1 of the 11 sites there is no value, as our model of point charges can't reliably place the carriers of charge 0 and −2.", "At 1 of the 11 sites neither charge is the lowest anywhere in the gap."]}], "vertical_levels": [{"from_charge": "+2", "to_charge": "+1", "above_valence_edge_in_hse06_ev": {"mean": 4.22, "standard_deviation": 0.32, "sites": 5}, "below_conduction_edge_in_hse06_ev": {"mean": 0.56, "standard_deviation": 0.41, "sites": 5}, "above_valence_edge_by_site_in_hse06_ev": [null, null, null, null, 4.32, 3.68, 4.23, null, 4.46, 4.41, null], "notes_on_hse06": ["At 6 of the 11 sites there is no value, as a carrier lay away from the defect, the orbital nearest the gap wasn't the defect's, the changed state wasn't found on it, or a calculation failed. Any mean leaves such sites out."]}, {"from_charge": "+1", "to_charge": "+2", "above_valence_edge_in_hse06_ev": {"mean": 2.63, "standard_deviation": 0.26, "sites": 10}, "below_conduction_edge_in_hse06_ev": {"mean": 2.13, "standard_deviation": 0.33, "sites": 10}, "above_valence_edge_by_site_in_hse06_ev": [2.71, 2.73, 3.04, null, 2.69, 2.19, 2.58, 2.94, 2.51, 2.28, 2.61], "notes_on_hse06": ["At 1 of the 11 sites there is no value, as a carrier lay away from the defect, the orbital nearest the gap wasn't the defect's, the changed state wasn't found on it, or a calculation failed. Any mean leaves such sites out."]}, {"from_charge": "+1", "to_charge": "0", "above_valence_edge_in_hse06_ev": {"mean": 4.6, "standard_deviation": 0.13, "sites": 7}, "below_conduction_edge_in_hse06_ev": {"mean": 0.18, "standard_deviation": 0.13, "sites": 7}, "above_valence_edge_by_site_in_hse06_ev": [4.83, 4.7, null, null, 4.44, 4.49, null, 4.61, 4.59, 4.54, null], "notes_on_hse06": ["At 4 of the 11 sites there is no value, as a carrier lay away from the defect, the orbital nearest the gap wasn't the defect's, the changed state wasn't found on it, a calculation failed, or a relaxed state is in doubt. Any mean leaves such sites out."]}, {"from_charge": "0", "to_charge": "+1", "above_valence_edge_in_hse06_ev": null, "below_conduction_edge_in_hse06_ev": null, "above_valence_edge_by_site_in_hse06_ev": [3.44, 3.5, 3.71, null, null, 3.31, 3.53, 3.5, 3.47, 3.15, 3.59], "notes_on_hse06": ["At 2 of the 11 sites there is no value, as a carrier lay away from the defect, the orbital nearest the gap wasn't the defect's, the changed state wasn't found on it, a calculation failed, or a relaxed state is in doubt. Any mean leaves such sites out."]}, {"from_charge": "0", "to_charge": "−1", "above_valence_edge_in_hse06_ev": null, "below_conduction_edge_in_hse06_ev": null, "above_valence_edge_by_site_in_hse06_ev": [null, null, null, null, null, null, null, null, 4.84, null, null], "notes_on_hse06": ["At 10 of the 11 sites there is no value, as a carrier lay away from the defect, the orbital nearest the gap wasn't the defect's, the changed state wasn't found on it, a calculation failed, or a relaxed state is in doubt. Any mean leaves such sites out.", "At 1 of the 11 sites it lies within the conduction band."]}, {"from_charge": "−1", "to_charge": "0", "above_valence_edge_in_hse06_ev": null, "below_conduction_edge_in_hse06_ev": null, "above_valence_edge_by_site_in_hse06_ev": [null, null, 3.54, null, null, null, 3.58, null, 3.61, null, null], "notes_on_hse06": ["At 8 of the 11 sites there is no value, as a carrier lay away from the defect, the orbital nearest the gap wasn't the defect's, the changed state wasn't found on it, a calculation failed, or a relaxed state is in doubt. Any mean leaves such sites out."]}, {"from_charge": "−1", "to_charge": "−2", "above_valence_edge_in_hse06_ev": null, "below_conduction_edge_in_hse06_ev": null, "above_valence_edge_by_site_in_hse06_ev": [null, null, 4.85, null, null, null, null, null, 5.04, null, null], "notes_on_hse06": ["At 9 of the 11 sites there is no value, as a carrier lay away from the defect, the orbital nearest the gap wasn't the defect's, the changed state wasn't found on it, a calculation failed, or a relaxed state is in doubt. Any mean leaves such sites out.", "At 2 of the 11 sites it lies within the conduction band."]}, {"from_charge": "−2", "to_charge": "−1", "above_valence_edge_in_hse06_ev": null, "below_conduction_edge_in_hse06_ev": null, "above_valence_edge_by_site_in_hse06_ev": [null, null, 3.88, null, null, null, null, null, null, null, null], "notes_on_hse06": ["At 10 of the 11 sites there is no value, as a carrier lay away from the defect, the orbital nearest the gap wasn't the defect's, the changed state wasn't found on it, a calculation failed, or a relaxed state is in doubt. Any mean leaves such sites out."]}], "u_by_charge_in_hse06_ev": {"+1": null, "0": null, "−1": null}, "neutral_formation_energy_as_first_relaxed_in_hse06_ev": {"mean": 6.19, "standard_deviation": 0.22, "sites": 11}, "neutral_formation_energy_as_first_relaxed_in_r2scan_ev": {"mean": 6.3, "standard_deviation": 0.25, "sites": 11}, "states_in_hse06": [{"charge": "+2", "sites_where_it_is_the_lowest_of_the_charges_tried_somewhere_in_the_gap": 7, "sites_where_the_lowest_charge_is_unknown_as_one_has_no_energy": 4, "sites_by_unpaired_electrons": {"0": 11}, "formation_energy_in_hse06_ev": {"mean": -1.81, "standard_deviation": 0.62, "sites": 11}, "formation_energy_in_r2scan_ev": {"mean": -0.05, "standard_deviation": 0.59, "sites": 11}}, {"charge": "+1", "sites_by_where_its_carriers_lie": {"on or beside the defect": 10, "some trapped elsewhere in the film": 1}, "sites_where_it_is_the_lowest_of_the_charges_tried_somewhere_in_the_gap": 7, "sites_where_the_lowest_charge_is_unknown_as_one_has_no_energy": 4, "sites_by_unpaired_electrons": {"1": 11}, "sites_by_element_with_most_spin": {"La": 11}, "formation_energy_in_hse06_ev": {"mean": 1.78, "standard_deviation": 0.43, "sites": 11}, "formation_energy_in_r2scan_ev": {"mean": 2.75, "standard_deviation": 0.41, "sites": 11}}, {"charge": "0", "sites_by_where_its_carriers_lie": {"on or beside the defect": 9, "some trapped elsewhere in the film": 1, "bound, but perhaps away from the defect": 1}, "sites_where_it_is_the_lowest_of_the_charges_tried_somewhere_in_the_gap": 2, "sites_where_the_lowest_charge_is_unknown_as_one_has_no_energy": 4, "sites_by_unpaired_electrons": {"0": 10, "2": 1}, "sites_by_element_with_most_spin": {"La": 1}, "formation_energy_in_hse06_ev": null, "formation_energy_in_r2scan_ev": null}, {"charge": "−1", "sites_by_where_its_carriers_lie": {"some trapped elsewhere in the film": 5, "bound, but perhaps away from the defect": 3, "on or beside the defect": 3}, "sites_where_it_is_the_lowest_of_the_charges_tried_somewhere_in_the_gap": 6, "sites_where_the_lowest_charge_is_unknown_as_one_has_no_energy": 4, "sites_by_unpaired_electrons": {"1": 11}, "sites_by_element_with_most_spin": {"La": 11}, "formation_energy_in_hse06_ev": null, "formation_energy_in_r2scan_ev": null}, {"charge": "−2", "sites_by_where_its_carriers_lie": {"bound, but perhaps away from the defect": 4, "on or beside the defect": 4, "some trapped elsewhere in the film": 3}, "sites_where_it_is_the_lowest_of_the_charges_tried_somewhere_in_the_gap": 6, "sites_where_the_lowest_charge_is_unknown_as_one_has_no_energy": 4, "sites_by_unpaired_electrons": {"0": 11}, "formation_energy_in_hse06_ev": null, "formation_energy_in_r2scan_ev": null}], "film": {"cells": 6, "atoms_in_a_cell": {"La": 42, "O": 63}, "atoms_of_all_its_cells_by_number_of_bonds_in_r2scan": {"La": {"5": 21, "6": 139, "7": 86, "8": 6}, "O": {"3": 15, "4": 277, "5": 82, "6": 4}}, "density_in_r2scan_rvv10_g_per_cm3": 6.2, "static_dielectric_constant_in_r2scan": 27.33, "electronic_dielectric_constant_in_r2scan": 4.31, "gap_in_hse06_ev": 4.76, "gap_in_r2scan_ev": 3.74, "cells_found_to_trap_one_hole_stably_with_nothing_added_in_hse06": "6 of 6", "level_of_that_hole_above_valence_edge_in_hse06_ev": {"mean": 0.87, "standard_deviation": 0.08, "sites": 6}, "cells_found_to_trap_one_electron_stably_with_nothing_added_in_hse06": "6 of 6", "level_of_that_electron_above_valence_edge_in_hse06_ev": {"mean": 4.09, "standard_deviation": 0.18, "sites": 6}}, "run_times": ["a batch of r²SCAN relaxations in our DFT code, 450 runs (104 to 105 atoms): 15 to 4,817 s each on 16 vCPUs (AMD EPYC, Intel Xeon).", "a batch of HSE06 relaxations in our DFT code, 116 runs (2 to 105 atoms): 22 to 2,516 s each on 16 vCPUs (AMD EPYC, Intel Xeon).", "a batch of HSE06 single points in our DFT code, 11 runs (104 atoms): 145 to 817 s each on 16 vCPUs (AMD EPYC).", "a further r²SCAN relaxation in our DFT code, 30 runs (104 atoms): 15 to 186 s each on 16 vCPUs (AMD EPYC, Intel Xeon).", "a further HSE06 relaxation in our DFT code, 18 runs (104 atoms): 36 to 739 s each on 16 vCPUs (AMD EPYC, Intel Xeon).", "a further r²SCAN relaxation in our DFT code, 5 runs (104 atoms): 35 to 264 s each on 8 vCPUs (AMD EPYC, Intel Xeon).", "a further HSE06 relaxation in our DFT code, 10 runs (104 atoms): 109 to 764 s each on 8 vCPUs (AMD EPYC, Intel Xeon).", "a further HSE06 single point in our DFT code, 25 runs (104 atoms): 53 to 1,185 s each on 8 vCPUs (AMD EPYC, Intel Xeon).", "a further HSE06 single point in our DFT code, 5 runs (104 atoms): 90 to 486 s each on 16 vCPUs (Intel Xeon).", "a further HSE06 single point in our DFT code, with no result, 4 runs (104 atoms): 2 to 4 s each on 8 vCPUs (Intel Xeon)."]}